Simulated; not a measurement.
{"formula": "K3Cu3Ta2Se8", "space_group": "C2/c", "property": "effective masses", "method": {"name": "r²SCAN+rVV10 without spin–orbit coupling or phonons, as the bare bands' conductivity masses, averaged over each edge's carriers at 300 K", "program": "The DFT code and BoltzTraP2 26.3.1"}, "notes": ["A carrier's mass is the harmonic mean over directions.", "The distance to the next band is the least at one k-point, among the states within 0.1 eV of the edge.", "Spin–orbit coupling on its heavy atoms can change the masses markedly.", "Coordinates of k are in the reciprocal axes of the conventional cell.", "The remaining notes are on the crystal's structure and ground state.", "r²SCAN+rVV10 puts Cu's and Ag's filled d levels too high, so such a compound's gap is typically 0.6 to 1.1 eV too narrow, and can close."], "caution": "Some of these results are doubtful; see the notes after them.", "values": {"electron_mass_mₑ": 3.6, "electron_masses_by_direction_mₑ": {"along b": 2.7, "at 8° from the normal to the bc plane": 2.8, "at 8° from c": 11}, "electron_density_of_states_mass_mₑ": 4.1, "effective_density_of_conduction_states_at_300_K_per_cm3": 2.1e+20, "conduction_bottom_at": "zone-boundary point k = (1, 0, 0)", "distance_to_the_next_conduction_band_eV": 0.0, "hole_mass_mₑ": 2.4, "hole_masses_by_direction_mₑ": {"along b": 0.89, "at 22° from [101]": 13, "at 9° from [10−1]": 20}, "hole_density_of_states_mass_mₑ": 4.5, "effective_density_of_valence_states_at_300_K_per_cm3": 2.4e+20, "valence_top_at": "near k = (0.06, 0.5, 0)", "distance_to_the_next_valence_band_eV": 0.0}, "structure": {"cell": {"a": 24.101, "b": 5.666, "c": 14.839, "beta": 121.82}, "sites": [["K", "4a", 0, 0, 0], ["K", "8f", 0.1876, 0.4726, 0.0903], ["Cu", "4e", 0, 0.7354, 0.25], ["Cu", "8f", 0.1236, 0.2285, 0.2802], ["Ta", "8f", 0.1261, 0.272, 0.7802], ["Se", "8f", 0.0343, 0.4863, 0.154], ["Se", "8f", 0.093, 0.0296, 0.879], ["Se", "8f", 0.1588, 0.0208, 0.6853], ["Se", "8f", 0.2156, 0.4789, 0.3964]], "relaxed_in": "r²SCAN+rVV10", "starting_structure": "a calculated one from the Materials Project"}, "ground_state": {"method": "r²SCAN+rVV10", "program": "dft", "energy_above_hull_meV_per_atom": 0, "magnetic_order": "none"}, "notes_on_the_results": {"notes": ["HSE06 puts the valence top at zone-boundary point k = (0.5, 0.5, 0), so the holes' masses may differ from these."], "on_the_method": {"known_error": "We have no test on bands as narrow as its electrons', whose masses depend strongly on the functional, and whose real carriers often hop as small polarons, while in our tests the holes' masses of nine semiconductors were 13% off HSE06's."}}, "run_times": {"this_property": ["r²SCAN+rVV10 single point with band energies, 6 runs (32 atoms, 16 k-points): from 21 s (bands at 2 k-points) to 5.7 min (bands at 320 k-points) on 16 vCPUs, summing to 16 min.", "BoltzTraP2, band interpolation and Boltzmann transport (32 atoms, 17 bands, 443 irreducible k-points): 5 s on 4 vCPUs (Intel Xeon).", "Together these used 4.3 vCPU-hours."]}}